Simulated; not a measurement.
{"formula": "Ni3Pt", "space_group": "Pm-3m", "property": "band gap", "method": {"name": "HSE06, without phonons or spin–orbit coupling", "program": "dft", "known_error": "In our tests HSE06 closed several narrow gaps, of up to 0.3 eV, and an optical one of 0.75 eV. A zero can also be false where the real crystal has a lower symmetry."}, "notes": ["The remaining notes are on the crystal's structure and ground state.", "r²SCAN can give a metal moments that are too large, or that the real one lacks, and can choose the wrong order."], "values": {"band_gap_eV": 0.0}, "structure": {"cell": {"a": 3.623}, "sites": [["Ni", "3c", 0, 0.5, 0.5], ["Pt", "1a", 0, 0, 0]], "relaxed_in": "r²SCAN", "starting_structure": "a calculated one from the Materials Project"}, "ground_state": {"method": "r²SCAN", "program": "dft", "energy_above_hull_meV_per_atom": 0, "band_gap_eV": 0.0, "band_gap_with_spin_orbit_eV": 0.0, "magnetic_order": "ferromagnetic"}, "notes_on_the_results": {"notes": ["Neither spin has a gap at the Fermi level in HSE06."]}, "run_times": {"this_property": ["HSE06 single point with band energies (4 atoms, 500 k-points, bands at 6 k-points, spin-polarised): 1.8 min on 16 vCPUs (Intel Xeon).", "HSE06 single point (4 atoms, 500 k-points, spin-polarised): 14 s on 16 vCPUs (AMD EPYC).", "Together these used 33 vCPU-minutes."]}}